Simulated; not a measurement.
{"formula": "CdS", "space_group": "Fm-3m", "property": "self-trapping of a carrier as a small polaron", "of": {"carrier": "hole"}, "method": {"name": "r²SCAN supercell at one k-point, searched from several distortions in PBEsol, with the carrier's self-interaction avoided by taking its energy from an orbital of the distorted, neutral cell and its forces from a run with a twentieth of it", "program": "VASP 6.6.1, with our DFT code for the permittivities", "known_error": "In 34 cases in oxides and halides, of which only three were free holes, it agreed with measurement on whether a carrier traps itself."}, "notes": ["The remaining notes are on the crystal's structure and ground state.", "A real form can lie above another if it is made at high pressure or temperature. DFT can also misrank two forms, as r²SCAN puts rutile above anatase, and hcp Co above bcc."], "caution": "Some of these results are doubtful; see the notes after them.", "values": {"trapping_energy_eV": 0.0}, "structure": {"cell": {"a": 5.453}, "sites": [["Cd", "4a", 0, 0, 0], ["S", "4b", 0.5, 0.5, 0.5]], "relaxed_in": "r²SCAN", "starting_structure": "a calculated one from the Materials Project"}, "ground_state": {"method": "r²SCAN", "program": "our DFT code", "energy_above_hull_meV_per_atom": 80, "magnetic_order": "none"}, "notes_on_the_results": {"notes": ["The supercell has 54 atoms, and its images lie 11.6 Å apart. In that cell, at one mean-value k-point, away from Γ, VASP relaxed two starting distortions with PBEsol, in which none bound the hole, and then the likeliest of them with r²SCAN. In r²SCAN, at that k-point, the undistorted cell's highest filled orbital is 84% on S and 16% on Cd, counting only what lies within spheres about the atoms.", "No self-trapped hole was found. From the likeliest starting structure it spread too far to count as localised in both functionals, even when the forces that it exerts on the atoms were artificially increased. So the trapping energy is given as 0. A large polaron, wider than the cell, isn't ruled out.", "A starting distortion around a single atom was calculated for S, and for no other element. The valence-band top is mixed with Cd's 4d levels, which r²SCAN puts too high. That favours a free hole, so a hole that would trap itself may have been missed.", "The remaining notes are on the crystal's structure and ground state.", "The crystal lies 80 meV per atom above another structure of this formula, a measured one (COD 1011054) in space group P6_3mc.", "At its size, the gap in r²SCAN is typically 20 to 40% too narrow, by our tests, and can be under half the real one."]}, "run_times": {"this_property": ["Our DFT code, r²SCAN single point (2 atoms, 6×6×6 k-mesh): 4 s on 4 vCPUs (Intel Xeon Platinum 8259CL).", "Our DFT code, r²SCAN DFPT Γ-point phonons, permittivity and Born charges with their ground state (2 atoms, 7×7×7 k-mesh, further k-points of its own for the field's response): 11 s on 4 vCPUs (AMD EPYC).", "pydefect, finite-size charge corrections, 2 runs: 2 to 4 s each on 4 vCPUs (AMD EPYC)."]}}